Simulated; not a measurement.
{"material": "P6₃/mmc Mg(0001) on Pm-3n V₃Sn(100)", "family": "joints between two conductors", "design": {"substrate": "V3Sn", "film": "Mg", "fit": 1}, "method": "One abrupt interface between two stoichiometric slabs in vacuum, at 0 K, with the film strained to the substrate. Indices are on the axes of each space group's standard setting. Each crystal was relaxed beforehand in r²SCAN+rVV10 in VASP. The learned potential PET-MAD ranked its faces and endings, and with D3 chose the arrangement, and but for magnetic metals and some other magnets set the film's thinning and inner displacements and each slab's far face, which DFT holds as they are. r²SCAN+rVV10 in our DFT code (PAW, 480 eV, dipole correction) relaxed up to 6 Å on each side of the interface, and the same atoms of each slab alone, for up to three pairs of endings. The values are those of the pair with the highest work of separation less the cost of its two cuts, which is the potential's less what the bare slabs gain in DFT.", "check_against_measurements": {"summary": "The works were compared with published values for 30 pairs. The 6 pairs of solid elements, whose values rest on estimated surface energies, were 0.27 J/m² off (root mean square), but the 24 of a metal on a carbide, nitride or boride, mostly measured as liquid drops and then raised by 28% (the median by which the solid metals' calculated surface energies exceed their liquids' measured surface tensions), were 1.3 J/m² too high on average, and their differences hardly beat predicting none (1.15 against 1.26 J/m²). The work functions of 41 faces, nearly all of elements, were 0.31 eV off, and 0.11 eV too low on average. Works between other compounds, and the distance, are unchecked. About a fifth of the library was added after this comparison: most of its magnets, ordered alloys and semimetals, every crystal of over 24 atoms, and those with Pr, Nd or a noble gas.", "properties": {"work of separation": {"bar": "missed, with an error in a change of 1.18 J/m², against a bar of 0.45 and 1.44 for predicting no change", "least_change_taken_as_resolved": "1.45 J/m²"}, "contact potential": {"bar": "missed, with an error in a change of 0.41 eV, against a bar of 0.30 and 0.82 for predicting no change", "least_change_taken_as_resolved": "0.45 eV"}}}, "warnings": ["Nothing tests how far the two crystals would react in time, or whether this interface could be grown. Other faces, endings or oxygen contents can give very different values."], "substrate": {"formula": "V3Sn", "space_group": "Pm-3n", "lattice_lengths_A": [4.928, 4.928, 4.928], "face": "(100)", "cells_in_the_ending": 1, "outer_planes_before_relaxing": "V₂Sn, V at 1.2 Å, V₂Sn at 2.5 Å", "on_the_relaxed_bare_face": "each element's outermost atom lies at a depth of 0.0 Å for Sn and 0.6 Å for V", "bare_work_function_eV": 4.44}, "film": {"formula": "Mg", "space_group": "P6_3/mmc", "lattice_lengths_A": [3.142, 3.142, 5.236], "face": "(0001)", "cells_in_the_ending": 1, "outer_planes_before_relaxing": "Mg, Mg at 2.6 Å", "note": "The lattice lengths are the unstrained crystal's, and the bare levels the strained film's.", "bare_work_function_eV": 3.83}, "fit": "15 cells of Mg(0001) on 5 of V₃Sn(100), with [25-70] along [012], in 121.4 Å² and 175 atoms; the film is strained by −0.8% and −4.5% in the plane and +1.3% along its normal", "values": {"work_of_separation_J_per_m2": 1.8, "shortest_distance_across_A": 2.77, "contact_potential_eV": -0.62}, "standard_errors": {"work_of_separation_J_per_m2": 0.01, "contact_potential_eV": 0.37, "shortest_distance_across_A": 0.07}, "definitions": {"work_of_separation_J_per_m2": "The energy to part the interface into two relaxed slabs, with the film still strained.", "shortest_distance_across_A": "The shortest distance between an atom of the substrate and one of the film.", "contact_potential_eV": "The film's work function less the substrate's, on the bare faces that join.", "standard_errors": "Rough allowances for tied endings, a field in a slab, charge in r²SCAN's bands or a semimetal's gap on the k-mesh. They aren't statistical, and leave out the method's own error."}, "search": ["the learned potential PET-MAD, with D3's dispersion, relaxed 32 placings of 2 pairs of endings, and has a work of separation of 2.25 J/m² for this one", "V₃Sn ends, before relaxing and in one cell of its face, in V₂Sn, V at 1.2 Å, V₂Sn at 2.5 Å", "Mg ends, before relaxing and in one cell of its face, in Mg, Mg at 2.6 Å"], "other_endings": ["in the same DFT with V₃Sn ending in V, V₂Sn at 1.2 Å, V at 2.5 Å, which ranks 0.08 J/m² behind: contact potential +0.11 eV and work of separation 1.81 J/m², with a bare work function of 3.71 eV for V₃Sn and Mg–V nearest across (its joined cell's furthest atom, of V, moved 1.13 Å)", "another pair of endings ties with the first, in this ranking or in the potential's alone, so its values could have come first"], "bonding": "shortest distance across 2.77 Å (Mg–Sn, the film's atom first); contacts within 1.17 times their covalent radii and 0.7 Å of both atoms' shortest: Mg–Sn 10.7 per nm² at 2.77–3.19 Å, Mg–V 28.0 per nm² at 2.79–3.44 Å", "structure": {"cell_A": [[4.928, 9.855, 0.0], [-9.855, 4.928, 0.0], [0.0, 0.0, 38.4]], "symbols": "V V V Sn V V V Sn V V V Sn V V V Sn V V V Sn V V V Sn V V V Sn V V V Sn V V V Sn V V V Sn V V V Sn V V V Sn V V V Sn V V V Sn V V V Sn V V V Sn V V V Sn V V V Sn V V V Sn V V V Sn V V V Sn V V V Sn V V V Sn V V V Sn V V V Sn Mg Mg Mg Mg Mg Mg Mg Mg Mg Mg Mg Mg Mg Mg Mg Mg Mg Mg Mg Mg Mg Mg Mg Mg Mg Mg Mg Mg Mg Mg Mg Mg Mg Mg Mg Mg Mg Mg Mg Mg Mg Mg Mg Mg Mg Mg Mg Mg Mg Mg Mg Mg Mg Mg Mg Mg Mg Mg Mg Mg Mg Mg Mg Mg Mg Mg Mg Mg Mg Mg Mg Mg Mg Mg Mg", "substrate_atoms": 100, "positions_from_the_learned_potential_A": [[-4.95, 7.39, 7.31], [-2.46, 6.33, 8.38], [-2.46, 8.45, 8.37], [-4.92, 4.93, 8.23], [-4.92, 7.39, 9.5], [-3.7, 4.93, 10.82], [-1.21, 4.93, 10.81], [-2.45, 7.39, 10.86], [-4.92, 7.39, 12.06], [-2.46, 6.16, 13.27], [-2.46, 8.62, 13.27], [-4.93, 4.93, 13.27], [-4.89, 7.39, 14.51], [-3.67, 4.93, 15.74], [-1.23, 4.92, 15.75], [-2.43, 7.37, 15.72], [-4.91, 7.48, 16.95], [-2.42, 6.2, 18.2], [-2.49, 8.64, 18.1], [-4.93, 5.04, 18.2], [-4.95, 12.32, 7.31], [-2.46, 11.26, 8.38], [-2.46, 13.37, 8.37], [-4.92, 9.85, 8.23], [-4.92, 12.32, 9.5], [-3.7, 9.86, 10.82], [-1.21, 9.86, 10.81], [-2.45, 12.32, 10.86], [-4.92, 12.32, 12.06], [-2.46, 11.09, 13.27], [-7.39, 3.7, 13.27], [-4.93, 9.86, 13.27], [-4.92, 12.32, 14.5], [-3.66, 9.84, 15.75], [-1.24, 9.85, 15.72], [-2.46, 12.31, 15.65], [-4.92, 12.32, 16.98], [-2.45, 11.19, 18.06], [-7.36, 3.81, 17.93], [-4.89, 9.94, 18.24], [-0.03, 2.46, 7.31], [-7.39, 6.33, 8.38], [-7.39, 8.45, 8.37], [-9.85, 4.93, 8.23], [0.01, 2.46, 9.5], [-8.63, 4.93, 10.82], [-6.14, 4.93, 10.81], [-7.38, 7.39, 10.86], [0.01, 2.46, 12.06], [-7.39, 6.16, 13.27], [-7.39, 8.62, 13.27], [0.0, 0.0, 13.27], [-0.01, 2.46, 14.51], [-8.62, 4.93, 15.74], [-6.16, 4.93, 15.72], [-7.38, 7.39, 15.64], [0.01, 2.38, 16.96], [-7.47, 6.24, 18.03], [-7.31, 8.51, 18.05], [-4.96, 14.7, 18.26], [-0.03, 7.39, 7.31], [2.47, 6.33, 8.38], [2.47, 8.45, 8.37], [0.0, 4.93, 8.23], [0.01, 7.39, 9.5], [1.23, 4.93, 10.82], [-6.14, 9.86, 10.81], [2.47, 7.39, 10.86], [0.01, 7.39, 12.06], [2.46, 6.16, 13.27], [2.46, 8.62, 13.27], [-0.0, 4.93, 13.27], [0.0, 7.39, 14.51], [1.25, 4.92, 15.73], [-6.16, 9.86, 15.74], [2.46, 7.4, 15.66], [0.02, 7.34, 17.05], [2.46, 6.04, 17.94], [2.43, 8.55, 18.06], [0.03, 4.83, 18.22], [-0.03, 12.32, 7.31], [-2.46, 1.41, 8.38], [-2.46, 3.52, 8.37], [0.0, 9.85, 8.23], [-4.92, 2.46, 9.5], [1.23, 9.86, 10.82], [3.71, 9.86, 10.81], [-2.45, 2.47, 10.86], [-4.92, 2.46, 12.06], [-2.46, 1.23, 13.27], [-2.46, 3.7, 13.27], [-0.0, 9.86, 13.27], [-4.91, 2.47, 14.52], [1.25, 9.86, 15.73], [3.68, 9.86, 15.76], [-2.47, 2.47, 15.73], [-4.94, 2.52, 17.02], [2.46, 11.08, 18.14], [-2.48, 3.66, 18.21], [-0.02, 9.86, 18.16], [-3.77, 5.36, 31.09], [-2.07, 5.93, 28.44], [-3.76, 5.36, 25.82], [-2.1, 5.92, 23.35], [-3.81, 5.12, 20.81], [-0.81, 4.71, 31.09], [0.89, 5.27, 28.44], [-0.81, 4.71, 25.82], [0.92, 5.31, 23.19], [-1.02, 4.81, 20.83], [-7.71, 8.98, 31.09], [-6.01, 9.54, 28.44], [-7.71, 8.98, 25.82], [-5.93, 9.6, 23.09], [-7.69, 9.09, 20.72], [-5.74, 3.06, 31.09], [-4.04, 3.63, 28.44], [-5.73, 3.07, 25.82], [-4.01, 3.59, 23.3], [-0.69, 12.57, 19.92], [-2.78, 2.41, 31.09], [-1.08, 2.97, 28.44], [-2.78, 2.41, 25.82], [-1.01, 2.95, 23.2], [-2.78, 2.35, 20.81], [0.18, 1.75, 31.09], [-7.98, 7.24, 28.44], [0.18, 1.75, 25.82], [-7.94, 7.31, 23.26], [0.07, 2.23, 19.84], [-6.72, 6.02, 31.09], [-5.02, 6.59, 28.44], [-6.72, 6.02, 25.82], [-5.01, 6.66, 23.07], [-7.01, 5.9, 20.75], [-2.78, 10.62, 31.09], [-1.08, 11.19, 28.44], [-2.78, 10.62, 25.82], [-1.1, 11.23, 23.17], [-3.03, 10.33, 20.71], [0.18, 9.96, 31.09], [1.88, 10.53, 28.44], [0.18, 9.96, 25.82], [1.92, 10.51, 23.32], [0.16, 9.88, 20.91], [3.13, 9.31, 31.09], [4.83, 9.87, 28.44], [3.13, 9.31, 25.82], [0.02, 0.06, 23.03], [3.14, 9.46, 20.68], [-3.77, 13.58, 31.09], [-6.99, 4.29, 28.44], [-3.76, 13.58, 25.82], [-6.92, 4.27, 23.21], [-3.59, 13.25, 20.46], [-1.79, 7.66, 31.09], [-0.09, 8.23, 28.44], [-1.79, 7.66, 25.82], [-0.1, 8.17, 23.21], [-2.01, 7.58, 20.78], [1.16, 7.01, 31.09], [2.86, 7.57, 28.44], [1.16, 7.01, 25.82], [2.87, 7.6, 23.16], [0.87, 7.13, 20.03], [-5.74, 11.28, 31.09], [-4.04, 11.84, 28.44], [-5.73, 11.28, 25.82], [-4.05, 11.88, 23.17], [-6.02, 11.55, 20.35], [-4.75, 8.32, 31.09], [-3.05, 8.89, 28.44], [-4.75, 8.32, 25.82], [-3.02, 8.9, 23.33], [-4.87, 7.67, 19.82]], "relaxed_positions_A": [[-4.95, 7.39, 7.31], [-2.46, 6.33, 8.38], [-2.46, 8.45, 8.37], [-4.92, 4.93, 8.23], [-4.92, 7.39, 9.5], [-3.7, 4.93, 10.82], [-1.21, 4.93, 10.81], [-2.45, 7.39, 10.86], [-4.92, 7.39, 12.06], [-2.46, 6.16, 13.27], [-2.46, 8.62, 13.27], [-4.93, 4.93, 13.27], [-4.9, 7.39, 14.51], [-3.7, 4.92, 15.75], [-1.21, 4.93, 15.77], [-2.44, 7.38, 15.76], [-4.94, 7.46, 16.97], [-2.41, 6.21, 18.25], [-2.46, 8.64, 18.16], [-4.91, 5.03, 18.22], [-4.95, 12.32, 7.31], [-2.46, 11.26, 8.38], [-2.46, 13.37, 8.37], [-4.92, 9.85, 8.23], [-4.92, 12.32, 9.5], [-3.7, 9.86, 10.82], [-1.21, 9.86, 10.81], [-2.45, 12.32, 10.86], [-4.92, 12.32, 12.06], [-2.46, 11.09, 13.27], [-7.39, 3.7, 13.27], [-4.93, 9.86, 13.27], [-4.93, 12.32, 14.5], [-3.68, 9.84, 15.74], [-1.23, 9.87, 15.75], [-2.46, 12.33, 15.67], [-4.93, 12.32, 16.99], [-2.43, 11.23, 18.09], [-7.36, 3.8, 18.01], [-4.87, 9.93, 18.22], [-0.03, 2.46, 7.31], [-7.39, 6.33, 8.38], [-7.39, 8.45, 8.37], [-9.85, 4.93, 8.23], [0.01, 2.46, 9.5], [-8.63, 4.93, 10.82], [-6.14, 4.93, 10.81], [-7.38, 7.39, 10.86], [0.01, 2.46, 12.06], [-7.39, 6.16, 13.27], [-7.39, 8.62, 13.27], [0.0, 0.0, 13.27], [-0.02, 2.46, 14.51], [-8.66, 4.93, 15.76], [-6.12, 4.94, 15.75], [-7.39, 7.39, 15.65], [0.02, 2.38, 16.98], [-7.45, 6.2, 18.03], [-7.31, 8.51, 18.06], [-4.97, 14.69, 18.25], [-0.03, 7.39, 7.31], [2.47, 6.33, 8.38], [2.47, 8.45, 8.37], [0.0, 4.93, 8.23], [0.01, 7.39, 9.5], [1.23, 4.93, 10.82], [-6.14, 9.86, 10.81], [2.47, 7.39, 10.86], [0.01, 7.39, 12.06], [2.46, 6.16, 13.27], [2.46, 8.62, 13.27], [0.0, 4.93, 13.27], [-0.01, 7.39, 14.51], [1.21, 4.91, 15.75], [-6.13, 9.86, 15.76], [2.46, 7.38, 15.68], [0.02, 7.34, 17.08], [2.47, 6.05, 18.0], [2.43, 8.52, 18.09], [0.03, 4.83, 18.23], [-0.03, 12.32, 7.31], [-2.46, 1.41, 8.38], [-2.46, 3.52, 8.37], [0.0, 9.85, 8.23], [-4.92, 2.46, 9.5], [1.23, 9.86, 10.82], [3.71, 9.86, 10.81], [-2.45, 2.47, 10.86], [-4.92, 2.46, 12.06], [-2.46, 1.23, 13.27], [-2.46, 3.7, 13.27], [0.0, 9.86, 13.27], [-4.91, 2.47, 14.52], [1.23, 9.84, 15.75], [3.69, 9.86, 15.75], [-2.47, 2.47, 15.77], [-4.94, 2.53, 17.05], [2.45, 11.08, 18.2], [-2.47, 3.66, 18.25], [-0.01, 9.86, 18.18], [-3.76, 5.36, 31.16], [-2.06, 5.93, 28.51], [-3.76, 5.36, 25.88], [-2.1, 5.91, 23.43], [-3.79, 5.14, 20.85], [-0.81, 4.71, 31.16], [0.89, 5.27, 28.51], [-0.81, 4.71, 25.88], [0.9, 5.31, 23.26], [-1.0, 4.8, 20.88], [-7.71, 8.98, 31.16], [-6.01, 9.54, 28.51], [-7.7, 8.98, 25.88], [-5.95, 9.59, 23.18], [-7.7, 9.11, 20.76], [-5.73, 3.06, 31.16], [-4.03, 3.63, 28.51], [-5.73, 3.06, 25.88], [-4.02, 3.59, 23.35], [-0.67, 12.59, 20.03], [-2.78, 2.41, 31.16], [-1.08, 2.97, 28.51], [-2.78, 2.41, 25.88], [-1.03, 2.95, 23.28], [-2.78, 2.35, 20.87], [0.18, 1.75, 31.16], [-7.98, 7.24, 28.51], [0.18, 1.75, 25.88], [-7.95, 7.29, 23.32], [0.07, 2.2, 19.91], [-6.72, 6.02, 31.16], [-5.02, 6.59, 28.51], [-6.72, 6.02, 25.88], [-5.01, 6.66, 23.13], [-6.93, 5.91, 20.77], [-2.78, 10.62, 31.16], [-1.08, 11.18, 28.51], [-2.78, 10.62, 25.88], [-1.1, 11.22, 23.24], [-2.99, 10.36, 20.76], [0.18, 9.96, 31.16], [1.88, 10.53, 28.51], [0.18, 9.96, 25.88], [1.9, 10.5, 23.39], [0.17, 9.88, 20.94], [3.14, 9.31, 31.16], [4.84, 9.87, 28.51], [3.14, 9.31, 25.88], [-0.01, 0.05, 23.14], [3.14, 9.45, 20.73], [-3.76, 13.58, 31.16], [-6.99, 4.29, 28.51], [-3.76, 13.58, 25.88], [-6.93, 4.28, 23.29], [-3.6, 13.32, 20.56], [-1.79, 7.66, 31.16], [-0.09, 8.23, 28.51], [-1.79, 7.66, 25.88], [-0.1, 8.16, 23.27], [-1.99, 7.58, 20.85], [1.16, 7.01, 31.16], [2.86, 7.57, 28.51], [1.17, 7.01, 25.88], [2.86, 7.6, 23.24], [0.88, 7.11, 20.13], [-5.73, 11.28, 31.16], [-4.03, 11.84, 28.51], [-5.73, 11.28, 25.88], [-4.05, 11.88, 23.24], [-5.95, 11.54, 20.41], [-4.75, 8.32, 31.16], [-3.05, 8.89, 28.51], [-4.75, 8.32, 25.88], [-3.03, 8.9, 23.4], [-4.82, 7.7, 19.88]], "largest_force_eV_per_A": 0.008}, "run_times": ["structure search with the learned potential PET-MAD and D3 (175 atoms): 435 s on 16 vCPUs (AMD EPYC).", "r²SCAN+rVV10 relaxation of a slab in our DFT code, 6 runs (75 to 175 atoms): 59 to 1,274 s each on 16 vCPUs (AMD EPYC, Intel Xeon).", "r²SCAN+rVV10 single point of a slab in our DFT code, 2 runs (175 atoms): 328 to 438 s each on 60 vCPUs (Intel Xeon).", "r²SCAN+rVV10 single point of a slab in our DFT code, 3 runs (75 to 100 atoms): 51 to 343 s each on 16 vCPUs (AMD EPYC)."]}